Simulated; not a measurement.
{"formula": "DyCuGe", "space_group": "P6_3mc", "property": "plasma frequency and Fermi velocity", "method": {"name": "r²SCAN", "program": "Our DFT code and BoltzTraP2 26.3.1", "known_error": "In our tests on 28 metals, its plasma frequencies missed the measured ones by 13% in the median and were mostly too high, most of all in the magnets Fe and FeSn, at 1.7 and 2.6 times the measured."}, "notes": ["BoltzTraP2 interpolated the bands from 364 irreducible k-points. The sums over the Fermi surface are at 300 K, without spin–orbit coupling. The plasma frequency is Drude's, unscreened. All electrons are taken to have one mean free path λ, which isn't calculated. Correlations that make electrons heavier are left out.", "The remaining notes are on the crystal's structure and ground state.", "Dy is calculated as trivalent, with its 4f electrons held in the core, so their moment and levels are left out. Its PAW file is pslibrary's, regenerated with an added f projector that was set by agreement with VASP."], "values": {"plasma_frequency_eV": 2.18, "rms_fermi_velocity_1e5_m_per_s": 4.75, "resistivity_times_mean_free_path_1e-16_ohm_m2": 53.9, "lowest_plasma_frequency_eV": 1.38, "highest_plasma_frequency_eV": 2.49, "resistivity_times_mean_free_path_along_best_axis_1e-16_ohm_m2": 42.8, "resistivity_times_mean_free_path_along_worst_axis_1e-16_ohm_m2": 112}, "structure": {"cell": {"a": 4.212, "c": 7.305}, "sites": [["Dy", "2a", 0, 0, 0], ["Cu", "2b", "1/3", "2/3", 0.2231], ["Ge", "2b", "1/3", "2/3", 0.7708]], "relaxed_in": "r²SCAN", "starting_structure": "a calculated one from the Materials Project"}, "ground_state": {"method": "r²SCAN", "program": "our DFT code", "energy_above_hull_meV_per_atom": 0, "magnetic_order_without_4f_moments": "none"}, "notes_on_the_results": {"notes": ["The plasma frequency is 2.49 eV in the ab plane and 1.38 along c, with a root mean square of 2.18. On their own k-mesh, these sums have 0.15 states per eV and atom at the Fermi level.", "The resistivity times λ is 42.8 × 10⁻¹⁶ Ω m² in the ab plane and 112 along c, with a harmonic mean of 53.9."]}, "run_times": {"this_property": ["Our DFT code, r²SCAN single point with band energies, 2 runs (6 atoms, 600 k-points): 17 s (bands at 64 k-points) and 23 s (bands at 150 k-points) on 4 vCPUs (AMD EPYC).", "Our DFT code, r²SCAN single point with band energies, 3 runs (6 atoms, 600 k-points): from 13 s (bands at 320 k-points) to 18 s (bands at 364 k-points) on 16 vCPUs, summing to 45 s.", "BoltzTraP2, band interpolation and Boltzmann transport, 3 runs (6 atoms, 5 bands): from 7 s (64 irreducible k-points) to 8 s (364 irreducible k-points) on 4 vCPUs (AMD EPYC), summing to 22 s.", "Together these used 16 vCPU-minutes."]}}